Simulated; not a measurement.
{"formula": "Ca6Co3RhO12", "space_group": "P-1", "property": "refractive index and optical absorption", "method": {"name": "r²SCAN+U by independent particles, moved to HSE06's gap, without excitons, local fields, phonons or spin–orbit coupling", "program": "dft", "known_error": "We have no test on magnets, and in our tests on 54 other crystals with direct gaps over 1.2 eV, it missed the refractive index measured below the gap by 3% on average."}, "notes": ["The onsets share the error of HSE06's gap. In our tests on 44 magnetic insulators of 3d metals, HSE06 missed the measured gap, mostly an edge of absorption, by 0.7 eV on average, and was usually too wide.", "Coordinates of k are in the reciprocal axes of the conventional cell.", "The remaining notes are on the crystal's structure and ground state.", "The crystal's structure is within 0.1 Å of space group R-3.", "r²SCAN+U can choose the wrong magnetic order, or give one to a crystal that really has none.", "With a U, an order of the d orbitals can distort a crystal far more than it really does."], "caution": "Some of these results are doubtful; see the notes after them.", "structure": {"cell": {"a": 6.323, "b": 6.341, "c": 6.365, "alpha": 91.49, "beta": 91.59, "gamma": 91.51}, "sites": [["Ca", "2i", 0.1114, 0.7593, 0.383], ["Ca", "2i", 0.2358, 0.617, 0.8892], ["Ca", "2i", 0.3812, 0.1133, 0.7611], ["Co", "1a", 0, 0, 0], ["Co", "2i", 0.2496, 0.2386, 0.2421], ["Rh", "1h", 0.5, 0.5, 0.5], ["O", "2i", 0.0441, 0.9078, 0.7143], ["O", "2i", 0.0882, 0.2854, 0.9494], ["O", "2i", 0.2067, 0.4178, 0.5449], ["O", "2i", 0.2877, 0.9535, 0.088], ["O", "2i", 0.4123, 0.5383, 0.2055], ["O", "2i", 0.4595, 0.7956, 0.5842]], "relaxed_in": "r²SCAN+U (U = 2.3 eV on Co)", "starting_structure": "a calculated one from the Materials Project"}, "values": {"refractive_index_at_long_wavelengths": 2.82, "electronic_permittivity": 8.18, "refractive_index_at_589_nm": 1.66, "refractive_index_at_589_nm_by_polarisation": {"at 53° from a": 0.75, "at 43° from c": 2.08, "at 33° from b": 2.14}, "birefringence_at_long_wavelengths": 0.984, "birefringence_at_589_nm": 1.396, "abbe_number": null, "onset_of_direct_absorption_at_1_per_μm_eV": 0.9, "onset_above_band_gap_eV": 0.02, "onset_of_direct_absorption_at_10_per_μm_eV": 1.09, "direct_absorption_at_589_nm_per_μm": 10, "efficiency_of_an_ideal_solar_cell_0.5_μm_thick_by_direct_absorption_percent": 28.2}, "ground_state": {"method": "r²SCAN+U", "program": "dft", "energy_above_hull_meV_per_atom": 27, "magnetic_order": "ferrimagnetic"}, "notes_on_the_results": {"notes": ["Those differ slightly, which adds to the error of any difference between the runs, and can by itself fail a check.", "Every transition is moved up by 0.65 eV, which makes the least direct gap 0.89 eV, as in HSE06. That is also its band gap, to within 0.02 eV.", "The transition across r²SCAN+U's least direct gap, at a point near k = (0.37, −0.1, 0.1), is weak: its Kane energy 2|p|²/m is 0.02 eV, as a mean over polarisations. No transition at that point up to 3.0 eV higher has a mean Kane energy of 1 eV.", "The polarisations' onsets lie close together: their spread, from where one reaches 1 per μm to where all do, is 0.03 eV.", "Up to 8 eV, the mean ε₂, smoothed by 0.1 eV, has peaks of 13 at 1.2 eV and 4.6 at 7.2 eV.", "Light of 589 nm lies above the direct gap, so the index there is the real part of a complex one, which we haven't tested and which can change fast with the wavelength. The mean index rises by 0.3365 from 656 to 486 nm, for an Abbe number of 2.0, which doesn't count, since the crystal absorbs at or near those wavelengths.", "The mean indices, the absorption, its onsets and the efficiency are from n and k averaged over the three principal polarisations, whose permittivities are the eigenvalues of the complex tensor. The electronic permittivity is the mean of those eigenvalues in the static limit, and so needn't be the mean index squared. At 589 nm the three polarisations have indices of 0.75, 2.08 and 2.14, and coefficients 4πk/λ of 12, 9.2 and 8.7 per μm. Where the polarisations differ much, a real film or powder can be far from their mean, depending on its grains' size and orientation. Strong transitions at lower photon energies push at least one polarisation's ε₁ near or below zero there. Local fields and those transitions' lifetimes would move and weaken that resonance, so the values at this wavelength are only rough.", "Sunlight (AM1.5G) offers 52.1 mA/cm² above the band gap of 0.88 eV, of which a film 500 nm thick on a mirror, with no reflection at its front, absorbs 51.9. With only the radiative loss of a perfect absorber with that gap, a film's efficiency would be 28.2%. That is as uncertain as the absorption near the edge.", "The shift exceeds the gap that it corrects, so the strength of the absorption near the edge is uncertain. Where that absorption is strong, the index is uncertain too, even at long wavelengths. In a magnet one shift for all transitions is crude, and those within an ion's own shell, which colour many such crystals, are missing.", "HSE06 can hold up moments and open a false gap in a compound of a 4d or 5d metal that is really a metal, as many ruthenates and molybdates are.", "The remaining notes are on the crystal's structure and ground state.", "The crystal's relaxation began in space group R-3 with 22 atoms in the primitive cell, and didn't keep that symmetry.", "The crystal has moments on Rh, which has no U, and in our tests on such compounds so narrow a gap in r²SCAN+U was typically a seventh of HSE06's.", "The ground state leaves out spin–orbit coupling, which is strong on Rh, and can change or remove the moments, and with them the order and any gap."]}, "run_times": {"this_property": ["HSE06 single point with band energies (22 atoms, 36 k-points, bands at 11 k-points, spin-polarised): 18 min on 16 vCPUs (AMD EPYC).", "PBEsol+U single point (22 atoms, 12 k-points, spin-polarised): 20 s on 4 vCPUs (AMD EPYC).", "PBEsol+U search for the lowest filling of the orbitals (22 atoms, 12 k-points, spin-polarised, light settings): 3.1 min on 4 vCPUs (AMD EPYC).", "PBEsol+U single point, 5 runs (22 atoms, 12 k-points, spin-polarised): 12 to 16 s each on 4 vCPUs (AMD EPYC), summing to 73 s.", "HSE06 single point with band energies, 2 runs (22 atoms, 36 k-points, spin-polarised): 2.0 min (bands at 11 k-points) and 2.5 min (bands at 7 k-points) on 16 vCPUs (AMD EPYC).", "r²SCAN+U single point with independent-particle optics (22 atoms, 360 k-points, 180-point k-mesh for the optics, 211 bands, k·p interpolation between the k-points, spin-polarised): 3.6 min on 16 vCPUs (AMD EPYC).", "r²SCAN+U single point with independent-particle optics (22 atoms, 360 k-points, 1 k-point for the optics, 76 empty bands, spin-polarised): 7.2 min on 16 vCPUs (AMD EPYC).", "Together these used 9.1 vCPU-hours."]}}